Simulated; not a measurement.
{"formula": "Pb2NpO5", "space_group": "Immm", "property": "altermagnetism and spin splitting", "method": {"name": "r²SCAN+U (U = 1 eV on Np)", "program": "dft", "known_error": "Its classing of a given order agreed with a second analysis for all 137 antiferromagnets in our tests, so it is as sure as the calculated order and structure."}, "notes": ["The values leave out spin–orbit coupling.", "The remaining notes are on the crystal's structure and ground state.", "The moments on neptunium are the spins alone, without the orbital moment, which opposes the spin and is usually as large or larger. The real moments on neptunium, and their order, may be quite different, or they may vanish.", "With spin–orbit coupling a gap in r²SCAN+U is usually too narrow, so it needn't be nearer the real one than the gap without.", "r²SCAN+U can choose the wrong magnetic order, or give one to a crystal that really has none."], "values": {"is_altermagnet": false, "largest_spin_moment_within_a_sphere_μB": 1.07}, "structure": {"cell": {"a": 4.24, "b": 5.873, "c": 10.538}, "sites": [["Pb", "4i", 0, 0, 0.3289], ["Np", "2a", 0, 0, 0], ["O", "2b", 0, 0.5, 0.5], ["O", "8l", 0, 0.2354, 0.1433]], "relaxed_in": "r²SCAN+U (U = 1 eV on Np)", "starting_structure": "a calculated one from the Alexandria database"}, "ground_state": {"method": "r²SCAN+U", "program": "dft", "energy_above_hull_meV_per_atom": 6, "magnetic_order": "antiferromagnetic"}, "notes_on_the_results": {"notes": ["In the calculated order, spins are opposed in all of the Np–Np pairs at 4.24 Å and in all at 5.87 Å. The real crystal's pattern can be another.", "It isn't an altermagnet, since a translation takes one spin's atoms to the other's, which makes the two spins' bands the same at every k-point. None of the orders that were searched is one."]}}